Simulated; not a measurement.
{"formula": "LiW6CCl18", "space_group": "P1", "property": "band gap", "method": {"name": "HSE06, without phonons or spin–orbit coupling", "program": "dft", "known_error": "In our one test on a magnet of a 4d or 5d metal HSE06's gap was about 2 eV wider than the measured one, and in 44 magnetic insulators of 3d metals it missed by 0.7 eV on average."}, "notes": ["The least direct gap is taken within one spin.", "Spin–orbit coupling, which is left out, may change this gap.", "An atomic sphere holds only a third to three quarters of a 4d or 5d ion's spin.", "Coordinates of k are in the reciprocal axes of the conventional cell.", "The remaining notes are on the crystal's structure and ground state.", "A non-collinear magnetic order, of which none was calculated, may be lower.", "The gap in r²SCAN+U may be too narrow, but a U on Mo or W can also open a gap in a crystal that is really a metal.", "The magnetic orders were compared without spin–orbit coupling, which is strong on W, and can change which is lowest.", "r²SCAN+U can choose the wrong magnetic order, or give one to a crystal that really has none.", "With a U, an order of the d orbitals can distort a crystal far more than it really does."], "caution": "Some of these results are doubtful; see the notes after them.", "values": {"band_gap_eV": 1.04, "gap_type": "between opposite spins", "valence_top_at": "zone-boundary point k = (0.5, −0.5, 0)", "conduction_bottom_at": "zone-boundary point k = (0.5, 0, −0.5)", "least_direct_gap_eV": 1.06, "least_direct_gap_at": "zone-boundary point k = (0.5, −0.5, 0)", "band_gap_with_spin_orbit_eV": null, "sizes_of_the_largest_moments_within_atomic_spheres_μB": {"W": 0.99}}, "structure": {"cell": {"a": 9.241, "b": 9.25, "c": 17.337, "alpha": 90.3, "beta": 90.19, "gamma": 119.74}, "sites": [["Li", "1a", 0, 0, 0], ["Li", "1a", 0.005, 0.9955, 0.5002], ["W", "1a", 0.1595, 0.4339, 0.8352], ["W", "1a", 0.1592, 0.4412, 0.6676], ["W", "1a", 0.2774, 0.8051, 0.8332], ["W", "1a", 0.2809, 0.8133, 0.6654], ["W", "1a", 0.4516, 0.2728, 0.3359], ["W", "1a", 0.4555, 0.2677, 0.168], ["W", "1a", 0.5286, 0.6804, 0.8344], ["W", "1a", 0.5324, 0.6963, 0.6669], ["W", "1a", 0.702, 0.1498, 0.3325], ["W", "1a", 0.7084, 0.1484, 0.1647], ["W", "1a", 0.8187, 0.523, 0.3351], ["W", "1a", 0.8298, 0.5177, 0.1676], ["C", "1a", 0.3322, 0.6473, 0.7506], ["C", "1a", 0.6682, 0.3222, 0.2506], ["Cl", "1a", 0.0086, 0.7631, 0.408], ["Cl", "1a", 0.0221, 0.7544, 0.0964], ["Cl", "1a", 0.0518, 0.7744, 0.7496], ["Cl", "1a", 0.0603, 0.5797, 0.2549], ["Cl", "1a", 0.0869, 0.5975, 0.5784], ["Cl", "1a", 0.0889, 0.596, 0.9221], ["Cl", "1a", 0.195, 0.2444, 0.7488], ["Cl", "1a", 0.2111, 0.2239, 0.41], ["Cl", "1a", 0.2139, 0.2192, 0.0943], ["Cl", "1a", 0.2275, 0.9965, 0.907], ["Cl", "1a", 0.2301, 0.0036, 0.5913], ["Cl", "1a", 0.2621, 0.0436, 0.2507], ["Cl", "1a", 0.3734, 0.4658, 0.5802], ["Cl", "1a", 0.3742, 0.4537, 0.9223], ["Cl", "1a", 0.3935, 0.4484, 0.2501], ["Cl", "1a", 0.4568, 0.0463, 0.7521], ["Cl", "1a", 0.4747, 0.0795, 0.4217], ["Cl", "1a", 0.4755, 0.0778, 0.0776], ["Cl", "1a", 0.5069, 0.872, 0.9212], ["Cl", "1a", 0.5115, 0.8848, 0.5786], ["Cl", "1a", 0.5289, 0.913, 0.2483], ["Cl", "1a", 0.5915, 0.5124, 0.7472], ["Cl", "1a", 0.6101, 0.5043, 0.4237], ["Cl", "1a", 0.6161, 0.4963, 0.0811], ["Cl", "1a", 0.7225, 0.914, 0.7542], ["Cl", "1a", 0.7503, 0.9583, 0.406], ["Cl", "1a", 0.7549, 0.9549, 0.0892], ["Cl", "1a", 0.767, 0.7251, 0.9072], ["Cl", "1a", 0.7723, 0.7473, 0.5949], ["Cl", "1a", 0.7901, 0.7129, 0.249], ["Cl", "1a", 0.8908, 0.3642, 0.4209], ["Cl", "1a", 0.9011, 0.3617, 0.0788], ["Cl", "1a", 0.9228, 0.3784, 0.7507], ["Cl", "1a", 0.9334, 0.1836, 0.251], ["Cl", "1a", 0.9661, 0.1953, 0.9092], ["Cl", "1a", 0.9658, 0.2019, 0.593]], "relaxed_in": "r²SCAN+U (U = 3 eV on W)", "starting_structure": "a calculated one from the Materials Project"}, "ground_state": {"method": "r²SCAN+U", "program": "dft", "energy_above_hull_meV_per_atom": 180, "band_gap_eV": 1.33, "band_gap_with_spin_orbit_eV": 1.28, "magnetic_order": "ferrimagnetic", "kind_of_order_is_decided_in_this_method": false}, "notes_on_the_results": {"notes": ["The valence top is in the spin of the positive moments, and the conduction bottom in the other.", "The moments change markedly in HSE06: one on W is 0.19 μB, against 0.99 μB in r²SCAN+U.", "HSE06 with spin–orbit coupling isn't set up here for magnets. The change that the coupling makes in r²SCAN+U would leave a gap of 0.99 eV, but what it does to this partly filled shell there needn't hold in HSE06.", "The remaining notes are on the crystal's structure and ground state.", "The crystal's relaxation began in space group P6_3/m with 52 atoms in the primitive cell, and didn't keep that symmetry.", "The lowest calculated mixture of competing phases rests on the fitted energy of W, with which that metal's compounds are usually off by 0.1 eV for each of its atoms, and seldom by over 0.3. Alloys and other metal-rich compounds of W are left out in r²SCAN+U, and one of them might lower the mixture.", "The magnetic order is undecided, since the lowest states are too close to rank with confidence. Its opposed W moments are equal, as in an antiferromagnet, and it counts as ferrimagnetic only because no symmetry relates their sites.", "A U works against bonds between atoms of Mo or W, and favours moments in their place. In this crystal, atoms of Mo or W have moments, and their polyhedra share edges or faces. Not all such neighbours really bond. But if these do, their moments, their couplings and the gap may be false, and a form with shorter bonds may be more stable."]}, "run_times": {"this_property": ["HSE06 single point with band energies, 2 runs (52 atoms, 4 k-points, bands at 9 k-points, spin-polarised): 6.6 to 6.8 min each on 32 vCPUs (Intel Xeon).", "PBEsol+U single point, 2 runs (52 atoms, 4 k-points, spin-polarised): 14 to 18 s each on 16 vCPUs (AMD EPYC).", "PBEsol+U search for the lowest filling of the orbitals (52 atoms, 4 k-points, spin-polarised, light settings): 49 s on 16 vCPUs (AMD EPYC).", "Together these used 7.5 vCPU-hours."]}}